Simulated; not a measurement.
{"formula": "InTe", "space_group": "Fm-3m", "property": "the phonon spectrum, its stability, and the vibrational entropy and zero-point energy", "method": {"name": "harmonic phonons, starting from the crystal as relaxed in r²SCAN+rVV10", "program": "dft", "settings": {"functional": "PBEsol"}, "run_in": "PBEsol", "as_run": ["The crystal was first relaxed again in that method, from 29.65 to 29.22 Å³ per atom."], "by_quantity": ["standard entropy: PBEsol, harmonic, at 298 K, on the crystal relaxed again in that", "heat capacity: PBEsol, harmonic, at constant volume, at 298 K, on the crystal relaxed again in that", "highest phonon at Γ without LO–TO splitting: PBEsol, harmonic, on the crystal relaxed again in that"], "in_general": "Force constants come from frozen waves, after relaxing the crystal again if the functional is another, and the LO–TO splitting from Born charges. Anharmonicity is left out, so a structure that heat keeps stable can have imaginary modes. Soft modes depend strongly on the cell, and therefore on the functional. Nine in ten simple crystals' entropies lie within 6% of measured ones (76 tests; CRC Handbook; Robie and Hemingway, 1995). The DFT code gives the forces and Born charges. Our own scripts find the force constants and frequencies at the calculated wavevectors. phonopy interpolates between them, and the scripts sum over its modes."}, "notes": ["Dispersion: every mode's frequency in cm⁻¹ along three lines from Γ, in the reciprocal axes of the conventional cell, up to the wave that doubles the primitive cell. A point with * is interpolated."], "values": {"has_no_imaginary_phonon_by_PBEsol": true, "lowest_optical_phonon_at_Γ_(negative_if_imaginary)_by_PBEsol_in_cm⁻¹": 89, "highest_phonon_at_Γ_without_the_LO_shift_by_PBEsol_in_cm⁻¹": 89, "lowest_phonon_among_the_waves_that_double_the_cell_(negative_if_imaginary)_by_PBEsol_in_cm⁻¹": 31, "most_imaginary_phonon_(negative_or_0_if_there_is_none)_by_PBEsol_in_cm⁻¹": 0, "top_of_the_phonon_spectrum_by_PBEsol_in_cm⁻¹": 119, "mean_phonon_frequency_by_PBEsol_in_cm⁻¹": 81, "ratio_of_the_lowest_phonon_gap's_upper_edge_to_its_lower_(1_if_there_is_no_gap)_by_PBEsol": 1, "zero-point_energy_by_PBEsol_in_meV_per_atom": 15.0, "vibrational_entropy_at_298_K_by_PBEsol_in_J/(K·mol_of_atoms)": 50.3, "harmonic_heat_capacity_at_298_K_by_PBEsol_in_J/(K·mol_of_atoms)": 24.6}, "structure": {"cell": {"a": 6.19}, "sites": [["In", "4a", 0, 0, 0], ["Te", "4b", 0.5, 0.5, 0.5]], "relaxed_in": "r²SCAN+rVV10", "starting_structure": "a measured one from the Crystallography Open Database"}, "notes_on_the_results": {"notes": ["Harmonic phonons with PBEsol, by frozen waves at 8 distinct wavevectors, interpolated by phonopy from a superlattice that is at least 17 Å across. The crystal was first relaxed again in that method, from 29.65 to 29.22 Å³ per atom. The electrons are smeared by 0.15 eV, which weakens any anomaly that comes from the Fermi surface.", "Structure in PBEsol: {\"group\": \"Fm-3m\", \"cell\": {\"a\": 6.16}, \"sites\": [[\"In\", \"4a\", 0, 0, 0], [\"Te\", \"4b\", 0.5, 0.5, 0.5]]} Neighbours: In has 6 Te at 3.08 Å [InTe₆ octahedron]. Te has 6 In at 3.08 Å.", "Stability: no mode is imaginary at the wavevectors that were calculated, and the interpolation finds none between them, though it can miss a weak instability to a uniform strain.", "At Γ the optical modes are at 89 (×3) cm⁻¹. The whole spectrum's top is 119 cm⁻¹.", "On the zone's boundary, where a wave doubles the cell, the lowest mode at each point is 31 cm⁻¹ at X and 83 cm⁻¹ at L. The softest has 58% of its kinetic energy on In and 42% on Te, and moves the atoms mostly across the wavevector. In moves furthest.", "The spectrum has no gap wider than 6 cm⁻¹.", "The mean frequency is 81 cm⁻¹. By element it is 80 for In and 82 for Te. At 298 K the root-mean-square displacement along one axis is 0.135 Å for In and 0.125 Å for Te.", "The zero-point energy is 15.0 meV per atom, and the vibrational free energy, with it, is −77 meV per atom at 298 K, −265 at 600 K and −573 at 1000 K. At 298 K the entropy is 50.3 and the heat capacity at constant volume 24.6 J/(K·mol of atoms), which is 99% of 3R. These leave out anharmonicity, thermal expansion and the electrons' part.", "Along (ζ, 0, 0), ζ = 0: 0 (×3), 89 (×3); ζ = 1/4*: 14 (×2), 50, 87 (×2), 98; ζ = 1/2: 30 (×2), 92, 94 (×2), 100; ζ = 3/4*: 32 (×2), 71, 102 (×2), 115; ζ = 1: 31 (×2), 46, 101 (×2), 119.", "Along (ζ, ζ, 0), ζ = 0: as above; ζ = 1/4*: 23, 43, 52, 87, 94, 99; ζ = 1/2: 42, 82, 87, 93, 104, 106; ζ = 3/4*: 39, 56, 68, 102, 104, 113; ζ = 1: 31 (×2), 46, 101 (×2), 119.", "Along (ζ, ζ, ζ), ζ = 0: as above; ζ = 1/8*: 22 (×2), 31, 87, 92 (×2); ζ = 1/4: 45 (×2), 53, 96, 98 (×2); ζ = 3/8*: 67 (×2), 74, 97 (×2), 112; ζ = 1/2: 83 (×2), 85, 90 (×2), 119."]}, "run_times": {"this_calculation": ["PBEsol single point, 4 runs (2 atoms): from 3 s (6×6×6 k-mesh) to 32 s (16×16×16 k-mesh) on 4 vCPUs (Intel Xeon), summing to 72 s.", "PBEsol single point, 9 runs: from 13 s (4 atoms, 2,048 k-points) to 61 s (8 atoms, 1,024 k-points) on 16 vCPUs, summing to 4.6 min.", "PBEsol relaxation, 2 runs (2 atoms, 4 steps): 6 s (12×12×12 k-mesh) and 6 s (15×15×15 k-mesh) on 4 vCPUs.", "phonopy, phonon spectrum and thermal properties from given force constants (2 atoms): 1 s on 4 vCPUs (AMD EPYC).", "phonopy, phonon dispersion from given force constants (2 atoms): 1 s on 4 vCPUs (AMD EPYC).", "Together these used 79 vCPU-minutes."]}}